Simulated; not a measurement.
{"formula": "BaSnS2", "space_group": "P2_1/c", "property": "relaxed structure and ground state", "method": {"name": "vdW-DF-cx", "program": "VASP 6.6.1", "in_general": "The crystal is relaxed with density functional theory in VASP, a plane-wave PAW code, using vdW-DF-cx, a nonlocal van der Waals functional, with spin. DFT starts from a learned potential's guess (PET-MAD or PET-OMat) where that lies near the starting structure, and from the starting structure too where the guess goes far. A few collinear magnetic orders are tried wherever a moment survives, and the relaxation keeps the starting symmetry unless such an order lowers it. All this is at 0 K, for perfectly ordered crystals, without zero-point energy, spin–orbit coupling or a Hubbard U. VASP gives the energies, forces and stresses, and our own optimiser moves the atoms and the cell, with the stress corrected for the finite cutoff."}, "values": {"volume_Å3_per_atom": 28.05, "density_g_per_cm3": 4.74, "formation_energy_eV_per_atom": -1.402, "band_gap_eV": 1.71, "least_direct_gap_eV": 1.81, "magnetic_order": "none"}, "structure": {"cell": {"a": 6.066, "b": 12.011, "c": 6.21, "beta": 97.4}, "sites": [["Ba", "4e", 0.066, 0.1184, 0.2648], ["Sn", "4e", 0.4513, 0.6307, 0.69], ["S", "4e", 0.1265, 0.1255, 0.7721], ["S", "4e", 0.4212, 0.6563, 0.107]], "relaxed_in": "vdW-DF-cx", "starting_structure": "a measured one from the Crystallography Open Database", "before_relaxation": {"space_group": "P2_1/c", "cell": {"a": 6.085, "b": 12.14, "c": 6.236, "beta": 97.06}, "sites": [["Ba", "4e", 0.0567, 0.1204, 0.2589], ["Sn", "4e", 0.4588, 0.6307, 0.6982], ["S", "4e", 0.1249, 0.1239, 0.7668], ["S", "4e", 0.4301, 0.6619, 0.1084]]}}, "measured": ["Measured at an unlisted temperature: a = 6.085 Å, b = 12.140 Å, c = 6.236 Å and β = 97.06° (Iglesias and Steinfink, Acta Crystallographica B 29, 1480, 1973; COD 2106986). The relaxed volume is 1.9% smaller. In the measured cell, the relaxed fractional coordinates put every atom within 0.09 Å of its measured place."], "notes_on_the_results": {"notes": ["Relaxed BaSnS₂: space group P2_1/c, 16 atoms in the primitive cell, 28.05 Å³ per atom, 4.74 g/cm³", "Neighbours: Ba has 6 S at 3.10 to 3.19 Å. Sn has 3 S (1 at 2.54, 1 at 2.61 and 1 at 2.64 Å) [SnS₃ trigonal pyramid]. S1 has 1 Sn at 2.54 Å and 4 Ba (1 at 3.10, 2 at 3.13 and 1 at 3.15 Å). S2 has 2 Sn at 2.61 and 2.64 Å (107° apart) and 2 Ba at 3.14 and 3.19 Å. The shortest Ba–Sn distance is 3.86 Å.", "Formation energy: −1.402 eV per atom, from bcc Ba (space group Im-3m), white Sn (space group I4_1/amd; vdW-DF-cx puts this form 56 meV per atom lower than grey Sn) and orthorhombic S₈ (space group Fddd).", "Magnetism: no moments survive from a start with parallel spins.", "Band gap (vdW-DF-cx): 1.71 eV, indirect, from a point near k = (0.46, 0, −0.36) to a point near k = (0.29, 0, 0.38). At their nearest, the two edges' k-points lie 0.26 Å⁻¹ apart. The least direct gap is 1.81 eV, at a point near k = (0.53, 0, −0.37). Here k is in the reciprocal axes of the conventional cell."]}, "run_times": {"this_calculation": ["VASP, vdW-DF-cx single point, 2 runs (16 atoms): 61 s (12 k-points, spin-polarised, light settings) and 2.1 min (48 k-points) on 32 vCPUs (AMD EPYC).", "The learned potential PET-OMat, finite-difference Hessian to precondition DFT's relaxation, 2 runs (16 atoms): 11 s each on 4 vCPUs (AMD EPYC).", "VASP, vdW-DF-cx relaxation, 2 runs (16 atoms): 3.0 min (48 k-points, 3 steps) and 4.0 min (12 k-points, 5 steps) on 32 vCPUs (AMD EPYC).", "VASP, vdW-DF-cx single point with band energies (16 atoms, 20 k-points, bands at 162 k-points): 6.9 min on 32 vCPUs (AMD EPYC).", "Together these used 9.1 vCPU-hours."]}}